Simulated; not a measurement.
{"material": "amorphous Ta₆₃Al₂₄La₁₃ oxide", "nominal_atomic_percent": {"Al": 7.67, "La": 4.15, "O": 68.05, "Ta": 20.13}, "how_its_cells_were_made": "The learned potential PET-MAD-S 1.6 cooled 6 melts of about 100 atoms (starting temperature 4000 to 4400 K) at 88 to 96 K/ps, with its pressure corrected to DFT's, to 45% of their starting temperature, and then to 300 K in a few ps. VASP, in r²SCAN+rVV10 without spin, then relaxed each glass's atoms and volume at 0 K. Springs kept the hot anions from pairing. So fast a quench leaves more disorder than a real glass has, and the composition may really crystallise or unmix.", "cell": "Number 6 of 6. One cell's values scatter about the glass's.", "atoms_in_the_cell": {"Al": 8, "La": 4, "O": 68, "Ta": 20}, "structure": {"method": "A learned potential's quench, last relaxed in r²SCAN+rVV10 by our DFT code.", "cubic_cell_side_angstrom": 10.967, "positions_angstrom": {"Al": [[6.04, 3.04, 5.04], [4.16, 10.43, 9.71], [1.15, 0.56, 10.75], [0.18, 8.4, 1.23], [4.37, 8.11, 4.2], [10.45, 10.52, 4.92], [4.61, 5.56, 5.16], [5.91, 0.58, 7.33]], "La": [[10.47, 5.53, 5.96], [8.77, 6.24, 1.14], [5.4, 2.85, 9.89], [8.52, 8.94, 7.08]], "O": [[9.91, 10.46, 8.15], [5.09, 1.86, 1.0], [7.98, 2.54, 9.61], [10.88, 6.82, 2.29], [10.83, 4.82, 10.95], [2.07, 7.45, 7.46], [10.78, 3.61, 2.23], [7.09, 7.25, 2.62], [6.27, 4.95, 4.72], [1.02, 4.93, 4.09], [1.5, 10.13, 4.62], [10.22, 7.15, 7.85], [9.38, 8.67, 1.27], [7.7, 2.77, 4.27], [5.03, 9.69, 0.1], [2.58, 0.0, 10.06], [6.69, 4.65, 8.56], [5.21, 1.89, 3.93], [8.62, 7.15, 5.47], [4.47, 6.43, 9.29], [4.42, 3.83, 5.58], [4.19, 9.14, 8.47], [5.98, 9.88, 6.54], [3.06, 0.49, 2.44], [1.65, 5.75, 9.35], [8.7, 0.15, 5.3], [2.34, 3.14, 2.53], [5.8, 5.01, 0.06], [10.87, 1.01, 5.92], [4.35, 6.4, 6.71], [2.06, 4.74, 6.7], [4.72, 9.11, 2.88], [2.18, 2.41, 5.16], [3.55, 8.78, 5.63], [6.81, 1.97, 6.41], [0.02, 7.58, 10.63], [8.67, 10.96, 10.93], [0.59, 1.2, 3.16], [4.58, 7.1, 1.29], [10.1, 3.08, 4.72], [10.64, 9.16, 6.02], [3.57, 6.51, 3.97], [8.73, 5.23, 3.53], [8.65, 5.72, 9.64], [6.87, 7.51, 10.91], [1.1, 7.35, 4.93], [8.96, 1.37, 2.31], [10.24, 10.04, 3.25], [4.33, 1.4, 6.78], [7.5, 0.06, 8.21], [2.25, 5.63, 1.66], [6.59, 7.56, 7.99], [3.2, 4.04, 0.04], [10.42, 4.53, 8.23], [9.39, 2.11, 7.65], [1.69, 2.15, 7.84], [8.07, 3.92, 1.33], [0.53, 10.33, 0.98], [5.82, 7.5, 5.04], [1.71, 10.3, 7.42], [7.15, 9.94, 2.11], [1.27, 2.19, 0.37], [8.45, 4.19, 6.56], [5.2, 0.71, 9.02], [3.86, 3.91, 8.29], [1.68, 8.53, 2.36], [4.69, 4.17, 2.54], [10.86, 1.08, 9.59]], "Ta": [[10.75, 6.21, 9.38], [2.98, 5.7, 8.02], [8.88, 10.42, 1.82], [8.84, 0.78, 9.27], [6.31, 6.31, 9.52], [1.6, 8.76, 6.22], [3.19, 2.82, 6.79], [1.52, 6.58, 3.23], [5.78, 8.65, 1.39], [8.77, 1.96, 5.79], [7.41, 6.42, 4.26], [5.02, 8.36, 7.07], [4.14, 2.16, 2.5], [8.91, 3.21, 2.74], [1.5, 10.51, 2.79], [1.3, 3.94, 0.81], [0.96, 2.9, 3.89], [4.22, 5.27, 1.15], [0.51, 0.71, 7.7], [8.58, 4.02, 8.42]]}}, "density": {"method": "The volume that VASP's r²SCAN+rVV10 gave after the learned potential's quench.", "known_error": "It was 4% from the measured density (root mean square) in 45 oxide glasses and dense films.", "g_per_cm3": 6.9}, "thermal_conductivity": {"method": "Calculated by the harmonic theory of Allen and Feldman, in r²SCAN+rVV10 without spin, by our plane-wave PAW DFT code. That relaxed the cell's atoms again at its volume, to 0.003 eV/Å, and found its force constants by perturbation theory, at 500 eV and Γ. They were interpolated to 4×4×4 wavevectors, with the long-ranged forces of the Born charges. A mode's diffusivity sums its couplings to the others by the heat flux, and we gave that sum's delta function a Gaussian's standard deviation of 1.2 meV, which is four spacings of the lower half of the modes. The modes have Bose–Einstein statistics, and the structure is frozen at every temperature. Anharmonicity, the long free paths of sound waves, any electrons' heat and a film's interfaces are left out.", "known_error": "It usually reads low, and it failed its check on films. For about 55 bulk oxide glasses at room temperature, it gave a median 0.8 of the measured value, and 0.65 to 1.1 for eight in ten. About a quarter of those were measured as diffusivities, which we multiplied by our own heat capacities. For 19 oxide and nitride films the median was 0.8 too, but that range was 0.5 to 1.6, and it predicted the changes between one laboratory's films no better than assuming none. In–Zn and In–Ga–Zn oxides read 0.45 to 0.75, and no oxide of Hf or Zr could be checked. Other temperatures are nearly unchecked, and the cold values can be much lower still, as Si₃N₄'s was at 100 K.", "at_300_k_w_per_m_k": 0.754, "along_x_y_and_z_at_300_k_w_per_m_k": [0.716, 0.786, 0.759], "by_temperature_w_per_m_k": {"100 K": 0.375, "150 K": 0.517, "200 K": 0.621, "250 K": 0.697, "300 K": 0.754, "400 K": 0.828, "500 K": 0.871, "600 K": 0.898}}, "dielectric_response": {"method": "Perturbation theory in r²SCAN+rVV10 by our DFT code, on a shifted 2×2×2 mesh, with the ions' part from the harmonic modes at Γ. One soft mode can dominate that part in a cell.", "known_error": "These weren't themselves checked against measurements. In 356 oxide cells both constants were a median 2% above those of a method in VASP, whose static constant erred by about 25% against measured oxides. That one was 1.6 to 1.8 times too high for five of nine films with much La or Zr, and only 0.4 to 0.6 of the four highest measured constants, those of Nb₂O₅, SrTa₂O₆, LaLuO₃ and a bismuth borate.", "electronic_dielectric_constant": 4.01, "static_dielectric_constant": 18.9, "mean_born_charges_e": {"Al": 3.17, "La": 4.37, "O": -2.36, "Ta": 5.89}}, "run_times": ["r²SCAN+rVV10 relaxation, perturbation theory with a field and Allen–Feldman sums in our DFT code (100 atoms): 599 s on 16 vCPUs (AMD EPYC)."]}